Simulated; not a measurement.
{"formula": "LaNi2Au3", "space_group": "P6/mmm", "property": "band gap", "method": {"name": "HSE06, without phonons or spin–orbit coupling", "program": "dft", "known_error": "In our tests HSE06 closed several narrow gaps, of up to 0.3 eV, and an optical one of 0.75 eV. A zero can also be false where the real crystal has a lower symmetry."}, "values": {"band_gap_eV": 0.0, "band_gap_with_spin_orbit_eV": null}, "structure": {"cell": {"a": 5.455, "c": 4.215}, "sites": [["La", "1a", 0, 0, 0], ["Ni", "2c", "1/3", "2/3", 0], ["Au", "3g", 0.5, 0, 0.5]], "relaxed_in": "r²SCAN", "starting_structure": "a calculated one from the Alexandria database"}, "ground_state": {"method": "r²SCAN", "program": "dft", "energy_above_hull_meV_per_atom": 130, "band_gap_eV": 0.0, "band_gap_with_spin_orbit_eV": 0.0, "magnetic_order": "none"}, "notes_on_the_results": {"notes": ["HSE06 with spin–orbit coupling wasn't run, since so plain a metal would have no gap with it either."]}, "run_times": {"this_property": ["HSE06 single point with band energies (6 atoms, 175 k-points, bands at 8 k-points): 30 s on 16 vCPUs (Intel Xeon)."]}}